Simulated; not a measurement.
{"formula": "TlNiAsO4", "space_group": "R-3", "property": "orbital make-up of the electronic states", "method": {"name": "r²SCAN+U (U = 2.4 eV on Ni), with Löwdin's projections of the states", "program": "our DFT code", "known_error": "In our tests on eleven compounds of Cr to Ni, VASP's U, which acts on other orbitals than our DFT code's, gave the d states 1 to 9 points more of the valence edge, in one made the lowest empty state another band's, and moved the d states' centre up by up to 0.4 eV and the anion's p down by up to 0.6 in the five where those were compared, while another choice of orbitals often changes a share by 10 to 60% of itself."}, "notes": ["Our DFT code projects the states on free atoms' orbitals, made orthogonal by Löwdin's method, and our own script averages over energy, so counts and shares are approximate.", "A shell's centre is the mean energy of the middle 80% of its filled states, over all its element's atoms, and its marks are the means around their 10% and 90% points. Its count includes its share of the bonds, so a formally empty shell has one too.", "What a shell has below the lowest energy that is counted, as in the 2s bands of N, O and F, is left out, so its count can be short.", "Energies are from the valence-band top, and states are counted down to −12 eV, or −17 for Tl 6s and As 4s. A shell may have gaps between its marks, so its centre is a mean and needn't be a level. Weight in a distant band can pull a mark far out, and the centre too.", "The U lowers the filled states of the shell that it acts on and raises the empty ones, so these figures depend on its size.", "The shares of the highest filled and the lowest empty state are means over any states that are degenerate with them. Those within 0.3 eV can differ, since a flatter band nearby can outweigh that state.", "The rest of the states lies in shells that aren't named, such as most elements' outer s, or in no orbital, as between the atoms. Most metals' empty p shells aren't projected on, so their neighbours' counts and shares take in part of that weight.", "These states are calculated without spin–orbit coupling, which would split Tl 6p.", "The remaining notes are on the crystal's structure and ground state.", "In our tests on oxides of divalent Mn or Ni, the gap in r²SCAN with a U was mostly too narrow, by up to 1.8 eV.", "With spin–orbit coupling a gap in r²SCAN+U is usually too narrow, so it needn't be nearer the real one than the gap without.", "r²SCAN+U can choose the wrong magnetic order, or give one to a crystal that really has none."], "caution": "The crystal's structure or ground state is in some doubt; see the notes after the results.", "values": {"filled_shells": {"Tl 6s": {"electrons_per_atom": 1.9, "centre_eV": -2.73, "lower_mark_eV": -4.8, "upper_mark_eV": -0.3}, "Tl 6p": {"electrons_per_atom": 0.5, "centre_eV": -2.49, "lower_mark_eV": -5.0, "upper_mark_eV": -0.7}, "Ni 3d": {"electrons_per_atom": 8.2, "centre_eV": -2.3, "lower_mark_eV": -5.0, "upper_mark_eV": -0.6}, "As 4s": {"electrons_per_atom": 0.5, "centre_eV": -8.78, "lower_mark_eV": -9.1, "upper_mark_eV": -6.3}, "As 4p": {"electrons_per_atom": 1.2, "centre_eV": -4.99, "lower_mark_eV": -6.3, "upper_mark_eV": -2.4}, "O 2p": {"electrons_per_atom": 5.0, "centre_eV": -2.74, "lower_mark_eV": -6.3, "upper_mark_eV": -0.5}}, "shares_within_0.3_eV_of_the_valence_band_top_percent": {"O 2p": 68, "Ni 3d": 17, "Tl 6s": 12, "Tl 6p": 1, "the rest": 2}, "shares_within_0.3_eV_of_the_conduction_band_bottom_percent": {"Tl 6p": 57, "Ni 3d": 20, "O 2p": 9, "As 4s": 3, "Tl 6s": 1, "As 4p": 1, "the rest": 9}, "shares_of_the_highest_filled_state_percent": {"O 2p": 69, "Ni 3d": 17, "Tl 6s": 11, "Tl 6p": 1, "the rest": 2}, "shares_of_the_lowest_empty_state_percent": {"Tl 6p": 64, "Ni 3d": 15, "O 2p": 8, "As 4s": 2, "As 4p": 1, "Tl 6s": 1, "the rest": 9}}, "structure": {"cell": {"a": 4.988, "c": 30.207}, "sites": [["Tl", "6c", 0, 0, 0.2115], ["Ni", "6c", 0, 0, 0.3346], ["As", "6c", 0, 0, 0.0574], ["O", "6c", 0, 0, 0.1128], ["O", "18f", 0.0048, 0.344, 0.6271]], "relaxed_in": "r²SCAN+U (U = 2.4 eV on Ni)", "starting_structure": "a calculated one from the Open Quantum Materials Database"}, "ground_state": {"method": "r²SCAN+U", "program": "our DFT code", "energy_above_hull_meV_per_atom": 0, "magnetic_order": "antiferromagnetic"}, "notes_on_the_results": {"notes": ["The remaining notes are on the crystal's structure and ground state.", "The ground state's band edges weren't searched for again with spin–orbit coupling, so its gap with that may be too wide."]}, "run_times": {"this_property": ["Our DFT code, r²SCAN+U single point with density of states (28 atoms, 45 k-points, 504-point k-mesh for the density of states, spin-polarised): 3.0 min on 16 vCPUs (Intel Xeon)."]}}